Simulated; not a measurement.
{"formula": "Ba(OH)2·3H2O", "space_group": "Pnma", "property": "relaxed structure and formation energy", "method": {"name": "r²SCAN+rVV10", "program": "dft", "known_error": "On molecular and organic crystals with hydrogen in our tests, none with a Hubbard U, it put 14 formation energies 0.1 eV per atom below their measured enthalpies, and made volumes 5% too small, on average. Its competing phases and elements may have used any of our builds. Put on one zero, their energies agreed within 0.13 meV per atom in nine of ten, but about one magnetic run in fifty ended in another state."}, "notes": ["A learned potential took the relaxation's first steps, and DFT finished it. No distortion of lower symmetry was looked for, except any that an order of spins or orbitals brings, so the crystal may be unstable against one.", "The hull is built from a list of measured and predicted phases of these elements, in the same method. Most of those were relaxed by a learned potential and then loosely by DFT, which in a few left the potential's cell as it was.", "The formation energy leaves out zero-point energy, which matters with so much hydrogen.", "A label such as O1 counts that element's sites, in the structure's order.", "The formation energy is relative to bcc Ba, O₂ molecules and H₂ molecules.", "Our list of phases has no other structure of this formula, so none was compared.", "The gap in r²SCAN+rVV10 is typically 20 to 30% too narrow, by our tests."], "structure": {"cell": {"a": 7.527, "b": 11.192, "c": 5.876}, "sites": [["Ba", "4c", 0.0337, 0.25, 0.078], ["O", "4c", 0.3946, 0.25, 0.9733], ["O", "8d", 0.0586, 0.0784, 0.7561], ["O", "8d", 0.2273, 0.0971, 0.3673], ["H", "8d", 0.0391, 0.5225, 0.2592], ["H", "8d", 0.0482, 0.6801, 0.396], ["H", "8d", 0.1686, 0.0839, 0.5196], ["H", "8d", 0.1965, 0.525, 0.8348]], "relaxed_in": "r²SCAN+rVV10", "before_relaxation": {"source": "a measured one from the Crystallography Open Database", "space_group": "Pnma", "cell": {"a": 7.64, "b": 11.403, "c": 5.965}, "sites": [["Ba", "4c", 0.0452, 0.25, 0.0786], ["O", "4c", 0.4013, 0.25, 0.9805], ["O", "8d", 0.0643, 0.0825, 0.7575], ["O", "8d", 0.2365, 0.1007, 0.3687], ["H", "8d", 0.0331, 0.5312, 0.2504], ["H", "8d", 0.0443, 0.682, 0.4016], ["H", "8d", 0.1765, 0.0884, 0.5171], ["H", "8d", 0.1957, 0.5273, 0.8333]]}}, "values": {"formation_energy_eV_per_atom": -1.419, "energy_above_hull_meV_per_atom": 0, "cohesive_energy_eV_per_atom": 3.93, "band_gap_eV": 5.48, "gap_is_direct": true, "least_direct_gap_eV": 5.48, "density_g_per_cm3": 3.02, "volume_Å3_per_atom": 8.84, "magnetic_order": "none", "dimensions_of_bonding": 1, "is_polar": false, "nearest_neighbours_Å": {"O–H": 0.97, "Ba–O": 2.7}, "neighbours": {"Ba": "8 O at 2.70 to 2.89 Å [1 more O at 3.40 Å]", "O1 and O3": "2 H at 1.00 to 1.01 Å (103 to 108° apart) and 2 Ba at 2.79 to 2.89 Å (Ba–O–Ba 97 to 99°)", "O2": "1 H at 0.97 Å and 1 Ba at 2.70 Å", "H1": "1 O at 0.97 Å, facing 1 O at 2.05 Å (O–H···O 167°)", "H2, H3 and H4": "1 O at 1.00 to 1.01 Å, facing 1 O at 1.62 to 1.66 Å (O–H···O 172°)"}, "lowest_mixture_of_other_formulas": [{"formula": "Ba(OH)2·H2O", "space_group": "Pmc2_1", "share_of_atoms": 0.571, "formation_energy_eV_per_atom": -1.658, "structure_is_from": "the Materials Project"}, {"formula": "H2O", "space_group": "R-3", "share_of_atoms": 0.429, "formation_energy_eV_per_atom": -1.067, "structure_is_from": "the Materials Project"}], "energy_above_that_mixture_meV_per_atom": -14}, "measured": ["Measured at an unlisted temperature: a = 7.640 Å, b = 11.403 Å and c = 5.965 Å (Lutz et al., Acta Crystallographica C, 1990; COD 9007746). The relaxed volume is 4.7% smaller. In the measured cell, the relaxed fractional coordinates put every atom within 0.13 Å of its measured place.", "Measured: formation enthalpy -442 kcal/mol for Ba(OH)2(H2O)3 (298 K).", "Measured: volume 9.28 Å³/atom (diffraction)."], "notes_on_the_results": {"notes": ["Through its 8 O, Ba shares faces with 2 Ba.", "The strongest bonds, judged by their lengths, form chains, and the shortest contact between those is O–H at 1.62 Å. Between atoms other than H it is O–O at 2.62 Å.", "The relaxed crystal is itself among the listed phases, one from the Materials Project, and the Materials Project or the COD lists a sample in its space group.", "No moments survive from a start with parallel spins.", "The band gap is direct, at Γ."]}, "run_times": {"relaxation_and_ground_state": ["The learned potential PET-MAD, first guess at the structure, which DFT may not use (56 atoms): 14 s on 4 vCPUs (AMD EPYC).", "r²SCAN+rVV10 single point (56 atoms, 16 k-points, spin-polarised): 12 s on 16 vCPUs (AMD EPYC).", "r²SCAN+rVV10 relaxation, 2 runs (56 atoms): 13 s (16 k-points, 9 steps) and 22 s (80 k-points, 2 steps) on 16 vCPUs (AMD EPYC).", "r²SCAN+rVV10 single point with band energies, 2 runs (56 atoms, 16 k-points): 8 s (bands at 4 k-points) and 17 s (bands at 58 k-points) on 16 vCPUs (AMD EPYC).", "Together these used 20 vCPU-minutes."]}}